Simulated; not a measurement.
{"formula": "Sr2Cu3O2Se2", "space_group": "I4/mmm", "property": "magnetic ground state among collinear orders", "method": {"name": "r²SCAN", "program": "dft", "known_error": "On metals with no moment on V to Ni or in an f shell in our tests, it told rightly whether a magnet has a net moment or is an antiferromagnet in 4 of 7, gave moments to 7 of 18 that have no magnetic order, and made weak magnets' moments several times too large. Its competing phases and elements may have used any of our builds. Put on one zero, their energies agreed within 0.13 meV per atom in nine of ten, but about one magnetic run in fifty ended in another state."}, "notes": ["The moments are spins alone, and a site's is that within a sphere whose radius is about 0.4 of its atom's shortest bond.", "A label such as Cu1 counts that element's sites, in the structure's order."], "caution": "Some of these results are doubtful; see the notes after them.", "structure": {"cell": {"a": 3.968, "c": 19.05}, "sites": [["Sr", "4e", 0, 0, 0.4133], ["Cu", "2a", 0, 0, 0], ["Cu", "4d", 0, 0.5, 0.25], ["O", "4c", 0, 0.5, 0], ["Se", "4e", 0, 0, 0.1706]], "relaxed_in": "r²SCAN", "starting_structure": "a calculated one from the Alexandria database"}, "values": {"magnetic_order": "antiferromagnetic", "kind_of_order_is_decided_in_this_method": true, "net_moment_μB_per_formula_unit": 0.0, "site_moments_μB": {"Cu1": [0.41, -0.41]}, "list_of_orders": [{"order": "the ground state's order (spins opposed in all of the Cu1–Cu1 pairs at 3.97 Å)", "energy_meV_per_magnetic_atom": -45}, {"order": "no moments", "energy_meV_per_magnetic_atom": 0}]}, "ground_state": {"method": "r²SCAN", "program": "dft", "energy_above_hull_meV_per_atom": 0}, "notes_on_the_results": {"notes": ["By their coarse meshes of k-points, the list's energies can be several meV off.", "Spins are opposed in all of the Cu1–Cu1 pairs at 3.97 Å and in none at 5.61 Å. The spins form alternating (110) layers, 2.8 Å apart. The pairs that O bridges at over 140° are Cu–O–Cu at 3.97 Å (180°), all opposed. Only some starts reach its moments, and DFT often gives such a metal moments that the real one lacks, so this one's may not be real.", "This is the lowest state found from seven collinear starts. The list's distances and energies, per magnetic atom, are from rougher runs with fewer k-points, on the structure relaxed from parallel spins. With the two compared states relaxed and with the full k-points, this state lies 43 meV per magnetic atom below the state without moments. The atoms that count as magnetic here are 1/3 of the Cu."]}}